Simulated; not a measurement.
{"formula": "Ba2Ag2SbP", "space_group": "P-6m2", "property": "Seebeck coefficient against doping and temperature", "of": {"carriers": "holes"}, "method": {"name": "Boltzmann equation at a constant relaxation time, on r²SCAN's bands with spin–orbit coupling and without rVV10", "program": "The DFT code and BoltzTraP2 26.3.1", "known_error": "In our tests on six undoped semimetals at 300 K, it had the wrong sign in four, and missed the measured coefficients by 9 to 177 μV/K. In later tests with the DFT code on ScAs and WSi₂, whose bands overlap by over 1 eV, it had the right signs, and missed their small coefficients by up to 7 μV/K. In our tests on 18 doped crystals with gaps under 1 eV in r²SCAN, it missed 76 measured coefficients by 24 μV/K in the median, and nine in ten by under 100. Our checks add no k-points between the lines that a note describes, so a value can occasionally be off by several times what they show, above all where many bands cross near an edge, as in a supercell."}, "notes": ["The undoped values hang on the gap, and the coefficient above all on the assumption that electrons and holes have the same relaxation time.", "Each mass is that of one parabolic band with as many holes and the same conductivity or Seebeck coefficient. Those are of the holes alone, and count the undoped crystal's own among them.", "The values without an axis are for grains of all orientations side by side.", "While one sign of carrier conducts, the coefficient depends on how the relaxation time changes with energy, and not on its length. The second set of values has scattering in proportion to the density of states, which in doped crystals missed measurements by more, nearly always falling short, and sometimes had the wrong sign.", "Doping only moves the Fermi level in the static crystal's bands, which is crude at 10²¹ per cm³. Phonon drag and polarons are left out, and whether the crystal can be so doped or so heated isn't calculated.", "The remaining notes are on the crystal's structure and ground state.", "The ground state's two gaps alone don't show whether spin–orbit coupling has inverted the bands.", "With spin–orbit coupling a gap in r²SCAN+rVV10 is usually too narrow, unless the bands are inverted, so it needn't be nearer the real one than the gap without."], "caution": "Some of these results are doubtful; see the notes after them.", "structure": {"cell": {"a": 4.683, "c": 9.009}, "sites": [["Ba", "2g", 0, 0, 0.2375], ["Ag", "1c", "1/3", "2/3", 0], ["Ag", "1f", "2/3", "1/3", 0.5], ["Sb", "1d", "1/3", "2/3", 0.5], ["P", "1e", "2/3", "1/3", 0]], "relaxed_in": "r²SCAN+rVV10", "starting_structure": "a calculated one from the Open Quantum Materials Database"}, "values": {"net_doping_per_cm3": [1e+18, 1e+19, 1e+20, 1e+21], "seebeck_coefficient_microvolt_per_K": {"300 K": [173, 118, 57, null], "600 K": [21, 107, 106, null], "900 K": [12, 43, 131, null]}, "seebeck_coefficient_with_scattering_by_density_of_states_microvolt_per_K": {"300 K": [176, 53, 8, null], "600 K": [118, 95, 26, null], "900 K": [93, 88, 52, null]}, "seebeck_coefficient_by_axis_microvolt_per_K": {"a": {"300 K": [177, 118, 58, null], "600 K": [27, 112, 108, null], "900 K": [18, 48, 134, null]}, "c": {"300 K": [105, 122, 23, null], "600 K": [-80, 30, 48, null], "900 K": [-105, -78, 35, null]}}, "conductivity_over_relaxation_time_1e18_per_ohm_m_s": {"300 K": [0.27, 1.5, 9.1, null], "600 K": [1.5, 1.9, 8.8, null], "900 K": [4.1, 4.3, 8.8, null]}, "conductivity_over_relaxation_time_by_axis_1e18_per_ohm_m_s": {"a": {"300 K": [0.38, 2.2, 13, null], "600 K": [2.1, 2.7, 13, null], "900 K": [5.8, 6.1, 13, null]}, "c": {"300 K": [0.041, 0.23, 1.0, null], "600 K": [0.27, 0.29, 0.88, null], "900 K": [0.6, 0.59, 0.78, null]}}, "undoped_seebeck_coefficient_microvolt_per_K": {"300 K": 51, "600 K": 7, "900 K": 8}, "undoped_seebeck_coefficient_with_scattering_by_density_of_states_microvolt_per_K": {"300 K": 214, "600 K": 120, "900 K": 93}, "undoped_seebeck_coefficient_by_axis_microvolt_per_K": {"a": {"300 K": 61, "600 K": 14, "900 K": 14}, "c": {"300 K": -102, "600 K": -94, "900 K": -108}}, "undoped_conductivity_over_relaxation_time_1e18_per_ohm_m_s": {"300 K": 0.18, "600 K": 1.5, "900 K": 4.1}, "undoped_conductivity_over_relaxation_time_by_axis_1e18_per_ohm_m_s": {"a": {"300 K": 0.25, "600 K": 2.1, "900 K": 5.8}, "c": {"300 K": 0.033, "600 K": 0.27, "900 K": 0.6}}, "undoped_carriers_of_each_sign_per_cm3": {"300 K": 6.5e+17, "600 K": 7.9e+18, "900 K": 2.8e+19}, "fermi_level_below_the_valence_band_top_eV": {"300 K": [-0.01, 0.07, 0.25, null], "600 K": [0.02, 0.05, 0.23, null], "900 K": [0.06, 0.07, 0.2, null]}, "conductivity_mass_in_electron_masses": {"300 K": [0.15, 0.19, 0.31, null], "600 K": [0.22, 0.23, 0.32, null], "900 K": [0.29, 0.3, 0.34, null]}, "seebeck_mass_in_electron_masses": {"300 K": [0.18, 0.21, 0.42, null], "600 K": [0.26, 0.27, 0.42, null], "900 K": [0.36, 0.37, 0.45, null]}, "highest_power_factor_over_relaxation_time_1e10_W_per_m_K2_s": {"300 K": 3.0, "600 K": 11, "900 K": 20}, "doping_at_that_power_factor_per_cm3": {"300 K": 1e+20, "600 K": 2e+20, "900 K": 3e+20}, "seebeck_coefficient_at_that_power_factor_microvolt_per_K": {"300 K": 51, "600 K": 78, "900 K": 99}, "with_a_coefficient_of_at_least_100_microvolt_per_K": {"highest_power_factor_over_relaxation_time_1e10_W_per_m_K2_s": {"300 K": 2.1, "600 K": 10, "900 K": 20}, "doping_at_that_power_factor_per_cm3": {"300 K": 1e+19, "600 K": 1e+20, "900 K": 3e+20}, "seebeck_coefficient_at_that_power_factor_microvolt_per_K": {"300 K": 109, "600 K": 101, "900 K": 100}}, "gap_of_these_bands_eV": 0.12}, "ground_state": {"method": "r²SCAN+rVV10", "program": "dft", "energy_above_hull_meV_per_atom": 33, "magnetic_order": "none"}, "notes_on_the_results": {"notes": ["The undoped crystal's own electrons and holes change the coefficient by 10 μV/K or more up to 10¹⁸ per cm³ at 300 K, up to 10¹⁹ at 600 K and up to 10²⁰ at 900 K, and the second set's often at heavier doping and lower temperature too. Those values hang on the gap, and on giving electrons and holes the same relaxation time. r²SCAN usually makes a gap too narrow. HSE06 gives these bands a gap of 0.38 eV.", "The bands have a gap of 0.12 eV, against a gap of 0.23 eV without spin–orbit coupling. A narrow gap or an overlap can change much with the method, and these results with it.", "Within 0.3 eV of their top, the valence bands have maxima at Γ (one valley) and at Γ (one valley, 0.22 eV lower).", "The sums count the calculated bands' states within 1.2 eV of the band edges, with BoltzTraP2's limit on the Fermi function's argument (fd._FD_XMAX) set to 60. For the second set, our script finds the mean squared velocity at each energy in bins of 0.005 meV, on up to eight randomly shifted k-meshes.", "BoltzTraP2 interpolated the bands from 307 k-points that symmetry leaves distinct, and misses further points near the edges by about 1 meV. The crystal's lattice planes lie up to 9.0 Å apart, so each k-point near a band edge was put on a line of 16 across the zone, at right angles to those planes. As a check, the sums were repeated with lines of half as many, and with a Fourier series that is smoother from one line to the next, and on a coarser mesh of the interpolated bands, each time with other random shifts. That changes the given tables of Seebeck coefficients and conductivities by 1% or less, with a coefficient's size taken as at least 86 μV/K and at most 500.", "A null Seebeck coefficient at one doping is where the Fermi level would lie over 0.5 eV beyond the gap, which wasn't calculated.", "The highest power factor is sought among the dopings of 10¹⁷ to 10²¹ per cm³ that give the coefficient the carriers' own sign, and leave the Fermi level within 0.5 eV of the gap. At 300, 600 and 900 K its coefficient is under 100 μV/K in size, so the carriers' own conduction of heat would leave a poor thermoelectric.", "The remaining notes are on the crystal's structure and ground state.", "In r²SCAN+rVV10, a gap as narrow as this crystal's is often half the real one, or less."]}, "run_times": {"this_property": ["r²SCAN single point, 2 runs (6 atoms): 7 s (75 k-points) and 12 s (256 k-points) on 4 vCPUs (AMD EPYC).", "r²SCAN single point with band energies, 2 runs (6 atoms, 196 k-points): 12 s (bands at 8 k-points) and 20 s (bands at 76 k-points) on 4 vCPUs (AMD EPYC).", "r²SCAN+SOC single point with band energies, 3 runs (6 atoms, 144 k-points): from 12 s (bands at 72 k-points) to 17 s (bands at 30 k-points) on 16 vCPUs, summing to 45 s.", "r²SCAN+SOC single point with band energies (6 atoms, 144 k-points, bands at 12 k-points): 22 s on 4 vCPUs (Intel Xeon).", "r²SCAN+SOC single point with band energies (6 atoms, 144 k-points, bands at 159 k-points): 10 min on 4 vCPUs (Intel Xeon).", "BoltzTraP2, band interpolation and Boltzmann transport, 4 runs (6 atoms, 14 bands): from 18 s to 43 s (both of those: 307 irreducible k-points) on 4 vCPUs (AMD EPYC), summing to 1.9 min.", "BoltzTraP2, band interpolation and search for valleys (6 atoms, 14 bands, 154 irreducible k-points): 11 s on 4 vCPUs (Intel Xeon).", "Together these used 67 vCPU-minutes."]}}